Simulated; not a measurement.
{"film": "amorphous In–Ga–Zn oxide (In:Ga:Zn = 1:1:2)", "defect": "one added H", "series": "Added H atoms in amorphous In–Ga–Zn oxide (In:Ga:Zn = 1:1:2), from site to site", "method": "Plane-wave PAW DFT in our DFT code, at the one k-point (¼, ¼, ¼) and at the film's own fixed lattice. r²SCAN found the structures, with the middle of a smooth cutoff at 330 eV in the searches and then at 540 eV. HSE06, DD-PBE0 and HISS are single points at those structures, at 510 eV. DD-PBE0 has 1/ε∞ = 0.28 of exact exchange, by the film's calculated ε∞, and HISS is a double range-separated hybrid. An even number of electrons was relaxed without spin, and then tested for a lower magnetic state in r²SCAN, but in the hybrids only at saddles with a narrow gap. \"HSE06, relaxed\" is no single point, but has each structure converged again in HSE06. At each charge DFT relaxed starting structures about the site, and for a full shell that stayed there a learned potential proposed more. The lowest form at the site was taken, which needn't be the lowest in the cell. Where hops were searched, it then settled, step by step, into any lower minimum that it reaches with its electrons kept, either over less than 0.2 eV or, if that minimum is no hop away, by a way no higher than its lowest hop. Values are for the settled form unless they say otherwise. H was searched throughout one sphere, of radius 3.5 Å about an O, so its forms lie at different places. At +1 it's a hydroxyl. At −1 it was searched as H⁻ on metal, and separately as a hydroxyl beside two electrons that metals trap within 4.2 Å of the H, and a level takes the lower of those in each method unless it says otherwise. That second search mostly began by drawing two metals together as the O between them made way. It had no learned potential, hops or settling, so how fast its form arises is unknown, and charge 0 wasn't started from it. A hop moves an O or H by over 1.5 Å to another site, or changes what an H is bonded to. It keeps any trapped electrons at every minimum and saddle on its way, and in r²SCAN has a barrier back of at least 0.15 eV. Its barrier is r²SCAN's highest saddle over the start, with no zero-point energy or correction for images. Where it has several, those within 0.1 eV of that one were tested too, and some lower ones, as where its prefactor is large. Its rate adds the waiting time over any of them that lengthens the wait by a quarter or more in some method. An untested one may still be the slowest. A rate is along that one way, and counts no time in any minimum but the start. A hop's end may fall further. A single hop may be undone, so these aren't the activation energies of diffusion. Climbing-image nudged elastic bands (NEBs) ran towards the likeliest neighbouring minima. A saddle was sought at each hump, and any that converged was relaxed down both sides, until saddles, or NEBs with no hump, joined the two ends, or a few rounds had run. The lowest hops found are given, with each sort of end in turn. Rates are from harmonic transition-state theory with quantum modes and no thermal expansion, times Skodje and Truhlar's tunnelling factor for a parabolic barrier. A prefactor is one saddle's rate divided by exp(−barrier/kT), so it includes the zero-point energy, which the barrier leaves out. Every method's rate has r²SCAN's prefactor, in which any other mode within 15 cm⁻¹ of zero counts as 15. The modes are the whole cell's, at the lower cutoff. Structures and charges are r²SCAN's. In, Ga and Zn count as bonded to O within 2.65, 2.35 and 2.5 Å, and to H within 2.45, 2.2 and 2.25. A bond to O is broken or made if it passes that by 0.15 Å on both sides. Coordinates are in Å from the O, the vacant site, the H or the middle of two H.", "film's_making": "The film is modelled by 8 cubic, periodic and stoichiometric cells of 162 atoms, with no surface and no hydrogen of their own. A learned potential cooled each from a melt, at 30 K/ps from 1,900 to 700 K, at no pressure. Most compositions were cooled more slowly, but those like this one then tend to crystallise. r²SCAN relaxed the cells to zero pressure, though a cube keeps a shear stress of about 1 GPa, and aged them: it put a vacancy (neutral, and +2) or a proton at each O, or a hydride beside each metal atom, relaxed, undid that and relaxed again, and kept any form that was over 0.04 eV lower with no O–O or metal–metal bond. A wider search can still find lower ones. A sputtered or ALD film isn't made so, and its structure may differ.", "known_errors": "At 34 sites r²SCAN's search was repeated with twice the effort and another seed. Of their 50 lowest barriers, 37 stayed within 0.05 eV. The rest moved by a median of 24%, and three several-fold, mostly as the defect began in another form. At the full cutoff and with opposite finite differences, 12 hops' r²SCAN prefactors moved by 0.08 of a decade (root mean square; 20%), but the harmonic approximation itself wasn't tested. Converged again in cells eight times as large, in r²SCAN at the lower cutoff, 61 barriers moved by 0.10 eV (root mean square; 12% of their mean), and most where the defect rearranges the film widely. Nine more had saddles whose filled level lay over r²SCAN's conduction edge or within 0.3 eV of it, and at least four of those ionised. Even with their electrons kept at the defect, the nine fell by 25% on average (17% in HSE06 at those structures), and two by over 75%. At the same structures, 31 r²SCAN barriers differed in VASP by 0.05 eV (root mean square; 6%). Against the RPA at the same structures, 36 barriers of defects with H were on average 12% lower in r²SCAN, and 7 to 8% in HSE06 and DD-PBE0, while HISS's scattered by 12%. For 24 of bare vacancies, the root mean square difference was 5% in HSE06 and DD-PBE0, 10% in r²SCAN and 14% in HISS. ", "lab_check": "We found no measurement of single hops in a film, or of H⁻'s, so only H⁺'s long-range diffusion was tested. For H⁺ in crystalline In₂O₃, HSE06's diffusivity at 450 °C was 6 times the measured one, within our bar of 30 times, but its activation energy was 44% (0.21 eV) too high, which misses our bar of 25%. In amorphous InGaZnO₄, HSE06's diffusivity (a geometric mean of eight cells) was off from four measured ones by a factor of 12 (from the logarithms' root mean square), within the bar of 30, being about 12 times too low at 100 °C and 19 times too high at 400. Its activation energy was 54% (0.44 eV) over the slope through those four, which misses the bar of 25%, and the other methods' were 46 to 68% over. The search was widened after the first comparison, in which HSE06 had a factor of 14 and 61%. The four are from one study, by way of a later paper's figure, of films rich in H whose ratio we took to be 1:1:1, and don't lie on one line: deuterium's slope up to 200 °C is 0.89 eV, and H's from 300 °C is 1.29. In crystalline ZnO, where we set no bar as measured slopes disagree, HSE06's diffusivity at 300 °C was about 85 times two measured ones, which traps may lower. Models of films' anneals and transistors' drift that were built on like calculations have missed their tests against measurements.", "cell": {"atoms": "In18 Ga18 Zn36 O90", "side_Å": 12.83, "film's_density_g/cm³": 5.67}, "site": "cell 5, site 118, an O that was chosen at random, apart from its cell's others", "charges": [{"charge": "+1", "start": {"hydrogen_is": "a hydroxyl", "hydrogen": [{"nearest_O_Å": 0.99, "next_O_Å": 1.81, "between_those_O_Å": 2.75, "nearest_O's_metals": "Ga at 1.85 Å (4 O), In at 2.16 Å (5 O)", "Bader_charge_e": 0.64}]}, "search": "13 relaxations at neighbouring places, 21 NEBs and 25 saddles", "hops": [{"hop": "the proton moves to another O", "saddles_on_the_way": 2, "H_moves_Å": [2.7], "film's_change": {"furthest_move": "O by 0.42 Å"}, "saddle": {"its_unstable_mode_moves_most": "H", "hydrogen": [{"nearest_O_Å": 1.202, "next_O_Å": 1.26, "between_those_O_Å": 2.38, "nearest_O's_metals": "Ga at 1.89 Å (4 O), Zn at 2.01 Å (4 O), In at 2.36 Å (5 O)", "Bader_charge_e": 0.62}], "atoms_within_3.5_Å_of_the_moving_H_xyz": "H 0.00 0.00 0.00; O 0.06 -1.12 0.42; O -0.57 0.85 -0.74; In -1.48 -0.91 -1.34; Zn -0.03 -0.90 2.41; Ga 1.26 -2.54 0.11; Ga -1.47 2.41 -0.41; O 1.16 2.53 1.10; Zn -2.75 0.49 1.47; Ga 2.09 2.42 -0.48; O -3.15 -0.79 0.03; O -1.47 0.37 2.90; O 3.07 0.89 -0.79", "imaginary_wavenumber_cm⁻¹": 1073}, "end": {"hydrogen_is": "a hydroxyl", "hydrogen": [{"nearest_O_Å": 0.982, "next_O_Å": 1.97, "between_those_O_Å": 2.65, "nearest_O's_metals": "Ga at 1.91 Å (4 O), Zn at 2.07 Å (4 O), In at 2.44 Å (5 O)", "Bader_charge_e": 0.62}]}, "end_over_the_start_eV": {"r²SCAN": 0.59, "HSE06": 0.58, "DD-PBE0": 0.58, "HISS": 0.58}, "barrier_eV": {"r²SCAN": 0.78, "HSE06": 0.79, "DD-PBE0": 0.8, "HISS": 0.85}, "barrier's_range_across_methods": {"eV": 0.07, "percent_of_their_mean": 9}, "zero-point_change_eV": -0.11, "rates": {"100 °C": {"prefactor_THz": 670.0, "log10_of_the_rate_per_second": {"r²SCAN": 4.3, "HSE06": 4.1, "DD-PBE0": 4.0, "HISS": 3.3}, "range_in_decades": 1.0, "H's_rate_over_D's": 4.0}, "250 °C": {"prefactor_THz": 210.0, "log10_of_the_rate_per_second": {"r²SCAN": 6.8, "HSE06": 6.7, "DD-PBE0": 6.6, "HISS": 6.1}, "range_in_decades": 0.7, "H's_rate_over_D's": 2.8}, "400 °C": {"prefactor_THz": 120.0, "log10_of_the_rate_per_second": {"r²SCAN": 8.2, "HSE06": 8.1, "DD-PBE0": 8.1, "HISS": 7.7}, "range_in_decades": 0.5, "H's_rate_over_D's": 2.3}}, "notes": ["At the saddle, relaxing in HSE06 led to another structure, with a move of 0.5 Å, so that has no value.", "At the end, relaxing in HSE06 led to another structure, with a move of 0.6 Å, so that has no value."]}, {"hop": "the proton moves to another O", "saddles_on_the_way": 2, "H_moves_Å": [2.4], "film's_change": {"furthest_move": "O by 0.55 Å", "move_over_0.5_Å": "1 O"}, "saddle": {"its_unstable_mode_moves_most": "H", "hydrogen": [{"nearest_O_Å": 1.254, "next_O_Å": 1.27, "between_those_O_Å": 2.51, "nearest_O's_metals": "Ga at 1.92 Å (4 O), Zn at 2.02 Å (4 O), Zn at 2.15 Å (4 O)", "Bader_charge_e": 0.62}], "atoms_within_3.5_Å_of_the_moving_H_xyz": "H 0.00 0.00 0.00; O 1.25 -0.01 0.06; O -1.24 0.24 -0.12; Ga 1.04 1.87 0.38; O 0.83 2.05 -1.46; In -2.22 -1.62 -0.34; Zn 1.95 0.53 -1.90; O 0.19 1.92 2.00; O -1.07 -2.22 1.32; Ga -2.31 1.66 0.36; Zn 2.41 -0.99 1.40", "imaginary_wavenumber_cm⁻¹": 1246}, "end": {"hydrogen_is": "a hydroxyl", "hydrogen": [{"nearest_O_Å": 0.972, "next_O_Å": 2.52, "between_those_O_Å": 3.11, "nearest_O's_metals": "Ga at 1.97 Å (4 O), Zn at 2.06 Å (4 O), Zn at 2.25 Å (4 O)", "Bader_charge_e": 0.59}]}, "end_over_the_start_eV": {"r²SCAN": 0.45, "HSE06": 0.5, "DD-PBE0": 0.51, "HISS": 0.55, "HSE06, relaxed": 0.49}, "barrier_eV": {"r²SCAN": 0.94, "HSE06": 1.0, "DD-PBE0": 1.03, "HISS": 1.14, "HSE06, relaxed": 1.0}, "barrier's_range_across_methods": {"eV": 0.2, "percent_of_their_mean": 19}, "zero-point_change_eV": -0.14, "rates": {"100 °C": {"prefactor_THz": 1200.0, "log10_of_the_rate_per_second": {"r²SCAN": 2.4, "HSE06": 1.5, "DD-PBE0": 1.2, "HISS": -0.3, "HSE06, relaxed": 1.5}, "range_in_decades": 2.7, "H's_rate_over_D's": 6.7}, "250 °C": {"prefactor_THz": 220.0, "log10_of_the_rate_per_second": {"r²SCAN": 5.3, "HSE06": 4.7, "DD-PBE0": 4.4, "HISS": 3.4, "HSE06, relaxed": 4.7}, "range_in_decades": 1.9, "H's_rate_over_D's": 3.4}, "400 °C": {"prefactor_THz": 100.0, "log10_of_the_rate_per_second": {"r²SCAN": 7.0, "HSE06": 6.5, "DD-PBE0": 6.3, "HISS": 5.5, "HSE06, relaxed": 6.5}, "range_in_decades": 1.5, "H's_rate_over_D's": 2.5}}}, {"hop": "the proton moves to another O", "saddles_on_the_way": 4, "at_the_highest": "H turns on its O", "H_moves_Å": [4.64], "film's_change": {"furthest_move": "Zn by 0.99 Å", "move_over_0.5_Å": "2 Zn", "bonds_broken": "1 In–O and 2 Zn–O", "bonds_made": "3 Zn–O"}, "saddle": {"its_unstable_mode_moves_most": "H", "hydrogen": [{"nearest_O_Å": 0.972, "next_O_Å": 1.97, "between_those_O_Å": 2.72, "nearest_O's_metals": "Ga at 1.94 Å (4 O), In at 2.17 Å (5 O)", "Bader_charge_e": 0.56}], "atoms_within_3.5_Å_of_the_moving_H_xyz": "H 0.00 0.00 0.00; O -0.14 0.96 -0.09; O 0.29 -1.14 1.58; Zn -1.31 -1.68 0.62; Ga 0.23 0.96 -1.99; In 0.30 1.04 2.04; O -2.59 -0.18 0.25; O 1.16 -0.49 -2.38; O -1.64 0.84 -2.42; O -1.43 -2.43 -1.16; O 2.94 0.99 -0.22; Zn 1.75 -2.44 1.00; In -2.71 1.86 -0.68; In 0.40 -2.37 -2.43; O 1.08 2.59 -1.96; Zn 2.06 2.76 -0.27; O 1.32 2.81 1.58", "imaginary_wavenumber_cm⁻¹": 163}, "end": {"hydrogen_is": "a hydroxyl", "hydrogen": [{"nearest_O_Å": 1.046, "next_O_Å": 1.39, "between_those_O_Å": 2.43, "nearest_O's_metals": "Ga at 1.93 Å (4 O), In at 2.18 Å (5 O), In at 2.41 Å (6 O)", "Bader_charge_e": 0.62}]}, "end_over_the_start_eV": {"r²SCAN": 0.75, "HSE06": 0.73, "DD-PBE0": 0.72, "HISS": 0.71, "HSE06, relaxed": 0.73}, "barrier_eV": {"r²SCAN": 1.28, "HSE06": 1.33, "DD-PBE0": 1.33, "HISS": 1.39, "HSE06, relaxed": 1.28}, "barrier's_range_across_methods": {"eV": 0.11, "percent_of_their_mean": 9}, "zero-point_change_eV": -0.01, "rates": {"100 °C": {"prefactor_THz": 39.0, "log10_of_the_rate_per_second": {"r²SCAN": -3.6, "HSE06": -4.3, "DD-PBE0": -4.4, "HISS": -5.2, "HSE06, relaxed": -3.7}, "range_in_decades": 1.5, "H's_rate_over_D's": 1.0}, "250 °C": {"prefactor_THz": 46.0, "log10_of_the_rate_per_second": {"r²SCAN": 1.4, "HSE06": 0.9, "DD-PBE0": 0.8, "HISS": 0.3, "HSE06, relaxed": 1.3}, "range_in_decades": 1.1, "H's_rate_over_D's": 1.0}, "400 °C": {"prefactor_THz": 50.0, "log10_of_the_rate_per_second": {"r²SCAN": 4.2, "HSE06": 3.8, "DD-PBE0": 3.7, "HISS": 3.3, "HSE06, relaxed": 4.1}, "range_in_decades": 0.9, "H's_rate_over_D's": 1.0}}}]}, {"charge": "−1", "start": {"hydrogen_is": "H on metal", "hydrogen": [{"nearest_O_Å": 2.636, "its_metals": "Zn at 1.73 Å (3 O), In at 1.97 Å (5 O)", "Bader_charge_e": -0.46}]}, "search": "22 relaxations at neighbouring places, 16 NEBs and 22 saddles", "ionising": "It can give electrons to the conduction band, as it becomes a hydroxyl. In r²SCAN the lowest such way found has its top 1.06 eV over the start. That is only an upper bound, and has no rate, since the band lies well over its true edge at this k-point.", "hops": [{"hop": "H moves among the metals", "saddles_on_the_way": 2, "H_moves_Å": [2.61], "film's_change": {"furthest_move": "O by 1.76 Å", "move_over_0.5_Å": "2 O and 2 Zn", "bonds_broken": "1 Ga–O and 1 Zn–O", "bonds_made": "4 Zn–O"}, "saddle": {"its_unstable_mode_moves_most": "O", "hydrogen": [{"nearest_O_Å": 2.568, "its_metals": "Ga at 1.63 Å (3 O)", "Bader_charge_e": -0.47}], "moving_O's_metals": "Zn at 1.91 Å (4 O), Zn at 2.04 Å (5 O), In at 2.08 Å (5 O), Zn at 2.48 Å (5 O)", "atoms_within_3.5_Å_of_the_moving_O_xyz": "O 0.00 0.00 0.00; Zn 1.87 0.29 -0.22; Zn 0.09 -1.58 1.29; In -1.14 1.18 -1.27; Zn -1.34 -1.87 -0.92; Ga -0.27 1.52 1.98; H -0.18 2.47 0.67; O 2.15 -1.28 0.94; O -0.75 -0.19 2.59; O 0.61 1.60 -2.33; O 0.13 -2.95 -0.26; O -2.72 1.24 0.11; O -2.02 -0.50 -2.21; O -2.49 -1.79 0.74; Zn 2.01 -2.56 -0.58; O 2.50 -1.14 -2.08", "imaginary_wavenumber_cm⁻¹": 133}, "end": {"hydrogen_is": "H on metal", "hydrogen": [{"nearest_O_Å": 2.574, "its_metals": "Ga at 1.62 Å (3 O), Zn at 1.86 Å (4 O)", "Bader_charge_e": -0.46}]}, "end_over_the_start_eV": {"r²SCAN": 0.39, "HSE06": 0.5, "DD-PBE0": 0.51, "HISS": 0.63, "HSE06, relaxed": 0.5}, "barrier_eV": {"r²SCAN": 0.7, "HSE06": 0.84, "DD-PBE0": 0.86, "HISS": 1.04, "HSE06, relaxed": 0.84}, "barrier's_range_across_methods": {"eV": 0.34, "percent_of_their_mean": 40}, "zero-point_change_eV": -0.04, "rates": {"100 °C": {"prefactor_THz": 15.0, "log10_of_the_rate_per_second": {"r²SCAN": 3.8, "HSE06": 1.8, "DD-PBE0": 1.5, "HISS": -0.9, "HSE06, relaxed": 1.8}, "range_in_decades": 4.6, "H's_rate_over_D's": 0.9}, "250 °C": {"prefactor_THz": 13.0, "log10_of_the_rate_per_second": {"r²SCAN": 6.4, "HSE06": 5.0, "DD-PBE0": 4.8, "HISS": 3.1, "HSE06, relaxed": 5.0}, "range_in_decades": 3.3, "H's_rate_over_D's": 0.9}, "400 °C": {"prefactor_THz": 12.0, "log10_of_the_rate_per_second": {"r²SCAN": 7.9, "HSE06": 6.8, "DD-PBE0": 6.6, "HISS": 5.3, "HSE06, relaxed": 6.8}, "range_in_decades": 2.6, "H's_rate_over_D's": 1.0}}}, {"hop": "from H on metal to a hydroxyl", "saddles_on_the_way": 2, "H_moves_Å": [4.69], "film's_change": {"furthest_move": "Zn by 1.21 Å", "move_over_0.5_Å": "1 Zn, 1 In and 3 O", "bonds_broken": "2 In–O", "bonds_made": "1 In–O and 2 Zn–O"}, "saddle": {"its_unstable_mode_moves_most": "H", "hydrogen": [{"nearest_O_Å": 1.597, "its_metals": "In at 1.76 Å (4 O)", "Bader_charge_e": -0.03}], "atoms_within_3.5_Å_of_the_moving_H_xyz": "H 0.00 0.00 0.00; O -1.44 0.02 -0.68; In 0.55 -0.80 1.47; Ga -0.78 -0.90 -2.07; O 1.04 -1.26 -1.91; Zn -2.34 0.22 0.95; O 0.39 0.87 2.76; O 0.21 -2.91 0.64; O -1.66 -1.02 2.43; O -1.91 2.23 1.47; Ga -0.22 2.49 2.36; In 1.71 -2.92 -0.77", "imaginary_wavenumber_cm⁻¹": 861}, "end": {"hydrogen_is": "a hydroxyl", "hydrogen": [{"nearest_O_Å": 0.989, "next_O_Å": 1.78, "between_those_O_Å": 2.76, "nearest_O's_metals": "Ga at 1.86 Å (4 O), Zn at 1.96 Å (5 O)", "Bader_charge_e": 0.61}], "trapped_electrons": {"of_the_highest_filled_level": "In with 2 O has 40% (and gains 1.02 e)"}}, "end_over_the_start_eV": {"r²SCAN": -0.05, "HSE06": -0.1, "DD-PBE0": -0.06, "HISS": 0.13, "HSE06, relaxed": -0.1}, "barrier_eV": {"r²SCAN": 1.59, "HSE06": 1.7, "DD-PBE0": 1.75, "HISS": 1.94, "HSE06, relaxed": 1.7}, "barrier's_range_across_methods": {"eV": 0.35, "percent_of_their_mean": 20}, "zero-point_change_eV": -0.05, "rates": {"100 °C": {"prefactor_THz": 150.0, "log10_of_the_rate_per_second": {"HSE06": -8.8, "DD-PBE0": -9.5, "HISS": -12.0, "HSE06, relaxed": -8.8}, "range_in_decades": 3.3, "H's_rate_over_D's": 1.9}, "250 °C": {"prefactor_THz": 99.0, "log10_of_the_rate_per_second": {"HSE06": -2.4, "DD-PBE0": -2.9, "HISS": -4.7, "HSE06, relaxed": -2.4}, "range_in_decades": 2.3, "H's_rate_over_D's": 1.6}, "400 °C": {"prefactor_THz": 85.0, "log10_of_the_rate_per_second": {"HSE06": 1.2, "DD-PBE0": 0.8, "HISS": -0.6, "HSE06, relaxed": 1.2}, "range_in_decades": 1.8, "H's_rate_over_D's": 1.5}}, "notes": ["At the saddle, in r²SCAN, the highest filled level lies over the conduction edge or within 0.3 eV of it, so in a larger cell the band may take its electrons.", "At the end, in r²SCAN, the highest filled level lies over the conduction edge or within 0.3 eV of it, so in a larger cell the band may take its electrons."]}]}], "note_on_the_runs": "A run of rough relaxations has up to four, with the time of all and the steps of the longest.", "run_times": ["rough r²SCAN relaxations of a search, in our DFT code, 10 runs (163 atoms): 77 to 561 s each on 8 vCPUs (AMD EPYC, Intel Xeon).", "rough r²SCAN bands, with their saddles and descents, in our DFT code, 37 runs (163 atoms): 99 to 1,634 s each on 8 vCPUs (AMD EPYC, Intel Xeon).", "r²SCAN saddle search and single point, in our DFT code, 6 runs (163 atoms): 184 to 296 s each on 8 vCPUs (AMD EPYC).", "single points in HSE06, DD-PBE0, HISS, with the search for lower states, in our DFT code, 10 runs (163 atoms): 40 to 104 s each on one H200.", "HSE06 saddle search and single point, in our DFT code, 5 runs (163 atoms): 23 to 50 s each on one H200.", "r²SCAN relaxation and single point, in our DFT code, 5 runs (163 atoms): 186 to 252 s each on 8 vCPUs (AMD EPYC, Intel Xeon).", "HSE06 relaxation and single point, in our DFT code, 5 runs (163 atoms): 22 to 29 s each on one H200.", "the whole cell's rough r²SCAN force constants, by finite differences, in our DFT code, 7 runs (163 atoms): 155 to 205 s each on one H200."]}